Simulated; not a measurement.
{"subject": "InGaZnO₄ with Ta on 11.1% of the Zn sites (1.4×10²¹ cm⁻³)", "series": ["Dopants on 11.1% of the Zn sites of InGaZnO₄ (1.4×10²¹ cm⁻³)", "Ta on Zn in InGaZnO₄"], "host": {"name": "InGaZnO₄", "space_group": "R3m", "conventional_vectors_ang": {"a": [-1.655, 2.867, 0.0], "b": [3.311, 0.0, 0.0], "c": [0.0, 0.0, -25.765]}, "about": "Its lattice was relaxed beforehand in our DFT code, with r²SCAN. It's a crystal with its Ga and Zn in separate layers. Real IGZO has those mixed, and in transistors is mostly amorphous.", "conduction_edge_at": "Γ", "valence_edge_at": "0.33 of the way from Γ to Z"}, "cell": {"about": "One neutral dopant in a periodic cell with the undoped lattice, so the dopants form an ordered array, all of them substitutional, with no pairs, clusters or compensating defects. It doesn't show whether so much can be dissolved, or how much of it would be active in a real sample. In particular, one neutral dopant can't form a negative DX centre by taking another's electron.", "formula": "Zn8In9Ga9O36Ta", "nearest_dopants_apart_ang": 9.9, "vectors_ang": [[-4.966, 8.601, 0.0], [9.932, 0.0, 0.0], [4.966, -0.956, -8.588]]}, "structure": {"method": "r²SCAN in VASP 6.6.1 (our patched build), on a k-mesh of 3×3×3, through Γ, with our own optimiser. PBEsol first relaxed 7 starts with no symmetry in a cell of 63 atoms: the dopant on its site, with its neighbours moved out or in, with a bond broken in either of two ways, and shaken. r²SCAN then relaxed the lowest few there, each with the symmetry that it nearly had, and the best once more with no symmetry and a bond stretched. That search was repeated in a cell of 28 atoms, where free electrons cost more, and its best form, if new, was tried too. A form with less symmetry is taken only if it's lower by about 0.03 eV. In r²SCAN, a dopant whose valence differs from the replaced atom's began with a moment, and unless one is given lost it, or was lower without it. A hybrid's own relaxation, which wasn't run, might trap a carrier that this leaves free.", "known_error": "The search can miss a lower form for a dopant with two or more spare electrons. ", "site": "Zn site, beside 4 O", "point_group": "m", "dopant's_move_ang": 0.14, "bonds_ang": ["O 1.892", "O 1.966", "O 1.966", "O 2.013", "O 2.223"], "moment_bohr_magnetons": 1.05, "the_replaced_atom's_bonds_ang": ["O 1.969", "O 1.993", "O 1.993", "O 1.993"], "atoms_near_the_dopant_ang": ["Ta 0.000 0.000 0.000", "O 0.000 1.874 0.259", "O -1.596 -1.075 0.403", "O 1.596 -1.075 0.403", "O 0.000 -0.100 -2.011", "O 0.000 -0.053 2.223", "Ga 0.000 1.845 2.611", "Ga -1.671 -1.077 2.516", "Ga 1.671 -1.077 2.516", "Zn -1.738 2.843 -0.141", "Zn 1.738 2.843 -0.141", "Zn 3.354 -0.088 -0.067", "Zn -3.354 -0.088 -0.067", "Zn 1.657 -3.041 -0.138", "Zn -1.657 -3.041 -0.138", "In 0.000 1.833 -3.206", "In -1.673 -1.066 -3.135", "In 1.673 -1.066 -3.135", "O 3.305 1.816 0.462", "O -3.305 1.816 0.462", "O -1.635 2.761 -2.087", "O 1.635 2.761 -2.087", "O 3.276 -0.103 -2.018", "O -3.276 -0.103 -2.018", "O 0.000 -3.932 0.455", "O 1.617 2.748 2.364", "O -1.617 2.748 2.364", "O 1.652 -2.971 -2.088", "O -1.652 -2.971 -2.088", "O 3.293 -0.120 2.353", "O -3.293 -0.120 2.353", "O -1.661 -2.959 2.382", "O 1.661 -2.959 2.382"], "other_forms": [{"energy_over_it_eV": -0.02, "site": "Zn site, beside 4 O", "point_group": "1", "keeps_the_site's_symmetry": false, "dopant's_move_ang": 0.13, "bonds_ang": ["O 1.915", "O 1.920", "O 1.979", "O 1.994", "O 2.239"], "moment_bohr_magnetons": 0.98}, {"energy_over_it_eV": 0.09, "site": "Zn site, beside 4 O", "point_group": "m", "dopant's_move_ang": 0.03, "bonds_ang": ["O 1.882", "O 1.882", "O 1.883", "O 1.896", "O 2.264"]}], "notes": ["This cell's shape keeps only a mirror of the crystal's symmetry.", "Another site or form lies close, and the other methods might prefer it."]}, "lattice_strain": {"method": "r²SCAN in VASP 6.6.1 (our patched build): the doped cell's stress, less the undoped cell's and corrected for the plane waves' cutoff and the forces left on its atoms, over the host's stiffness. This is the strain that would free the cell, to first order, averaged over the dopant's orientations. It includes the free carriers' own effect. The bands below are at the undoped lattice, and the gap's further change is the undoped host's under this strain, in r²SCAN.", "known_error": "Against measured lattices, for 17 dopants in Si, Ge, diamond, GaAs, GaSb and two oxides, the median error in the strain over the dopants' density was 0.25 Å³, or 9%, with every sign right, which passed our check. In those oxides, Nb's in SrTiO₃ was 1% too large, and Sn's in In₂O₃ 37% too small. It has no layered host.", "mean_linear_strain_percent": 0.681, "by_axis_percent": {"across c": 0.513, "along c": 1.017}, "linear_strain_over_the_dopants'_density_ang3": 5.0, "gap's_further_change_eV": -0.087}, "bands": {"method": "Each method is a self-consistent run in VASP 6.6.1 (our patched build) on the structure above, with a Gaussian smearing of 0.08 eV and no spin–orbit coupling. Our own script unfolds its orbitals by projecting them on the host's Bloch states. A doped cell's band edge is where most of the weight of the host's edge state has gone, so the dopant's own states may lie in the gap beyond it. Where the dopant splits degenerate states, an edge or valley is the mean of those that fold onto one k-point of the cell. Changes are from the same cell with no dopant, and an edge's own shift is against the mean potential at the cores of the host's atoms beyond the dopant's neighbours. A share on an atom is that of the weight within all the atoms' spheres. Carriers count as free where over half of their orbital (or 35%, if that gives a whole number of them) lies on the host's few states nearest the edge, or nearly all on its nearest dozen, and the edge itself holds some. Two filled orbitals that share one such state evenly count as one. The plane waves reach 430 eV, with the PAW files Ga_d_GW, In_d_GW, O_GW, Ta_pv and Zn_GW. The undoped host's Fermi surface for that many carriers comes from fine k-meshes of its primitive cell, in the same method, at 0 K, and gives the rigid bands' values. The unfolded band's shift and slope at 2 pairs of k-points then give the values with the dopant, and those with the same carriers in a uniform background in its place. Those points lie away from the array's Bragg planes, on HSE06's surface for the nearest of 0.5, 1, 2 or 3 carriers in the cell. An ordered array also slows an orbital just by mixing in the host's states that it folds nearby, as a random alloy wouldn't. So the slope is divided by that which the same mixture of up to 14 of the nearest would have in the rigid bands. The Fermi level and the edges keep the array's repulsion between those states, except among nearly level ones, whose mean is taken. The optical mass is ne²/ε₀ωp², with ωp unscreened, so a measured plasma edge lies lower by about √ε∞. It has no enhancement by phonons. None of these functionals has the carriers' dynamical screening, which narrows a real doped crystal's gap, and only the hybrid has part of their exchange. The absorption edge is the lowest vertical transition that the carriers don't block, whether or not it's allowed, with no excitons or band tails. The band that holds no carriers is taken to shift as its edge does. The array folds host states near the conduction edge onto each other, and the dopant's self-consistent potential mixes them. The scattering potential is the root-mean-square matrix element between those that first become nearly level, about 1.51 eV from the edge and 0.73 Å⁻¹ apart, times the cell's volume. Where a second band is nearly level at the same wavevector, the mean includes the element with it too, which may be zero by symmetry. In the Born approximation the rate of scattering between them goes as its square. It isn't a mobility, and says nothing of scattering between other states. It's left out where the dopant mixes them strongly with further levels. Levels are from the doped cell's valence edge, and their ranges are over the k-points that were run. The dopant's own are the states with over a quarter of their weight on it, within the energies that were looked at.", "known_error": "The masses missed our check against measured plasma energies: for 10 pairs of host and dopant, HSE06's median error was 32%, and the meta-GGAs' 19 to 34%. In HSE06, Mo in In₂O₃ got no mass, and counts as a miss. P in Ge was within 1%, Sn in In₂O₃ about 10% too light, C in GaAs 45% too heavy, and Nb in SrTiO₃ 65% too light. Two labs' masses for Al in ZnO themselves differ by a factor of 1.8. The rise of the absorption edge, or of the Fermi level over the valence edge, missed our check: for 10 donors in oxides and GaN, HSE06's was always above the measured one, by a median of 0.24 eV, or 82%, and the meta-GGAs' by 0.23 to 0.29 eV. It had the right order in 39 of the 41 pairs of one lab's samples that differ by over 0.05 eV. The gap's narrowing by carriers missed our check: for Si in β-Ga₂O₃ and Zn in GaAs, HSE06 gave only about 12% of that inferred from measurements, and the meta-GGAs about 5%. Which of a dopant's carriers are bound, and its own levels, weren't checked against measurements, and one dopant in a cell can't be a mixture of charge states. Mo on 6.25% of In₂O₃'s In sites has no free electrons here in HSE06, though measured Mo-doped films have 2 to 5×10²⁰ cm⁻³. In our tests on F in ZnO and Al in Si, a cutoff of 620 eV with finer grids moved the meta-GGAs' change of gap, Fermi level and mass by at most 1%. For Al in 54 atoms of Si, a finer k-mesh moved HSE06's by 3%, 1% and under 1%. The array's shape matters. For 147 dopants in two shapes of cell, scaled to one concentration, r²SCAN's change of gap differed by a median of 0.012 eV (28% of it), and for one in ten by over 0.04 eV, or more than its own size. Between two shapes of cell, for 120 donors and acceptors in r²SCAN, the dopant's effect on the Fermi level differed by a median of 0.006 eV (2% of its depth), and for one in ten by over 0.04 eV (9%). Its effect on the mass differed by under 4% of the mass for nine in ten. ", "HSE06, a screened hybrid": {"k_mesh": "2×2×2, shifted off Γ", "spin": "It was started with a moment, and the array's moments are all parallel. An edge's level is the two spins' mean.", "outcome": "Each dopant gives 2 free electrons to the host's conduction band, or 2.7×10²¹ cm⁻³.", "moment_bohr_magnetons": {"cell": 1.03, "in_the_dopant's_sphere": 0.72, "in_its_neighbours'": 0.01}, "undoped_gap_eV": 2.995, "gap_change_eV": -0.131, "conduction_edge": {"shift_eV": -0.319, "weight_kept_percent": 99, "on_the_dopant_percent": 0.9, "minority_spin_over_majority_eV": 0.03}, "valence_edge": {"shift_eV": -0.188, "weight_kept_percent": 55, "on_the_dopant_percent": 0.2, "split_in_the_majority_spin_between": [{"shift_eV": -0.639, "weight_percent": 7}, {"shift_eV": -0.189, "weight_percent": 54}], "minority_spin_over_majority_eV": 0.003}, "free_electrons": {"with_the_dopant": {"fermi_level_above_the_conduction_edge_eV": 1.943, "fermi_level_above_the_valence_edge_eV": 4.806, "absorption_edge's_rise_eV": 1.812, "optical_mass_in_electron_masses": 0.592, "unscreened_plasma_energy_eV": 2.52}, "undoped_in_a_uniform_background": {"gap_change_eV": -0.2, "fermi_level_above_the_conduction_edge_eV": 2.001, "absorption_edge's_rise_eV": 1.803, "optical_mass_in_electron_masses": 0.591, "unscreened_plasma_energy_eV": 2.52}, "undoped_with_rigid_bands": {"fermi_level_above_the_conduction_edge_eV": 1.896, "absorption_edge's_rise_eV": 1.898, "optical_mass_in_electron_masses": 0.617, "optical_mass_by_axis": {"across c": 0.513}, "unscreened_plasma_energy_eV": 2.47, "states_at_the_fermi_level_per_eV_cm3": 3e+21}}, "band_at_the_fermi_surface": {"slope_over_the_undoped_band's": 1.04, "at_each_pair_of_k_points": [1.04, 1.04], "with_only_the_seven_nearest_put_down_to_the_array": 1.04, "with_the_array's_own_slowing": 1.02, "weight_kept_percent": 96, "on_the_dopant_percent": 1.5, "mostly_in_its_shell": "d", "on_the_replaced_atom_when_undoped_percent": 1.2}, "scattering_potential_for_electrons_eV_ang3": 32.0, "dopant's_own_levels": [{"shell": "d", "lies": "in the conduction band", "spin": "majority", "mean_eV": 3.8, "range_eV": [3.78, 3.81], "filled_percent": 100, "on_the_dopant_percent": 75}, {"shell": "d", "lies": "in the conduction band", "spin": "majority", "mean_eV": 5.79, "range_eV": [5.55, 5.92], "filled_percent": 0, "on_the_dopant_percent": 54}], "energies_looked_at_eV": [-1.1, 6.4]}, "r²SCAN, a meta-GGA": {"k_mesh": "3×3×3, through Γ", "spin": "It was started with a moment, and the array's moments are all parallel. An edge's level is the two spins' mean.", "outcome": "Each dopant gives 2 free electrons to the host's conduction band, or 2.7×10²¹ cm⁻³.", "moment_bohr_magnetons": {"cell": 1.04, "in_the_dopant's_sphere": 0.7, "in_its_neighbours'": 0.02}, "undoped_gap_eV": 1.749, "gap_change_eV": 0.118, "conduction_edge": {"shift_eV": -0.083, "weight_kept_percent": 99, "on_the_dopant_percent": 0.9, "minority_spin_over_majority_eV": 0.027}, "valence_edge": {"shift_eV": -0.201, "weight_kept_percent": 63, "on_the_dopant_percent": 0.3, "minority_spin_over_majority_eV": 0.003}, "free_electrons": {"with_the_dopant": {"fermi_level_above_the_conduction_edge_eV": 1.828, "fermi_level_above_the_valence_edge_eV": 3.695, "absorption_edge's_rise_eV": 1.947, "optical_mass_in_electron_masses": 0.633, "unscreened_plasma_energy_eV": 2.44}, "undoped_in_a_uniform_background": {"gap_change_eV": 0.009, "fermi_level_above_the_conduction_edge_eV": 1.887, "absorption_edge's_rise_eV": 1.898, "optical_mass_in_electron_masses": 0.628, "unscreened_plasma_energy_eV": 2.45}, "undoped_with_rigid_bands": {"fermi_level_above_the_conduction_edge_eV": 1.875, "absorption_edge's_rise_eV": 1.878, "optical_mass_in_electron_masses": 0.636, "optical_mass_by_axis": {"across c": 0.54}, "unscreened_plasma_energy_eV": 2.43, "states_at_the_fermi_level_per_eV_cm3": 3.1e+21}}, "band_at_the_fermi_surface": {"slope_over_the_undoped_band's": 1.0, "at_each_pair_of_k_points": [1.01, 1.0], "with_only_the_seven_nearest_put_down_to_the_array": 1.0, "with_the_array's_own_slowing": 0.99, "weight_kept_percent": 95, "on_the_dopant_percent": 1.6, "mostly_in_its_shell": "d", "on_the_replaced_atom_when_undoped_percent": 1.1}, "scattering_potential_for_electrons_eV_ang3": 17.0, "dopant's_own_levels": [{"shell": "d", "lies": "in the conduction band", "spin": "majority", "mean_eV": 3.48, "range_eV": [3.44, 3.52], "filled_percent": 100, "on_the_dopant_percent": 71}, {"shell": "d", "lies": "in the conduction band", "spin": "majority", "mean_eV": 4.43, "range_eV": [4.09, 4.75], "filled_percent": 0, "on_the_dopant_percent": 52}, {"shell": "d", "lies": "in the conduction band", "spin": "minority", "mean_eV": 5.0, "range_eV": [4.71, 5.32], "filled_percent": 0, "on_the_dopant_percent": 49}], "energies_looked_at_eV": [-1.2, 5.4]}, "TASK, a meta-GGA made for band gaps": {"k_mesh": "3×3×3, through Γ", "spin": "It was started with a moment, and the array's moments are all parallel. An edge's level is the two spins' mean.", "outcome": "Each dopant gives 2 free electrons to the host's conduction band, or 2.7×10²¹ cm⁻³.", "moment_bohr_magnetons": {"cell": 1.15, "in_the_dopant's_sphere": 0.81, "in_its_neighbours'": -0.04}, "undoped_gap_eV": 2.671, "gap_change_eV": 0.054, "conduction_edge": {"shift_eV": -0.155, "weight_kept_percent": 98, "on_the_dopant_percent": 1.1, "minority_spin_over_majority_eV": 0.062}, "valence_edge": {"shift_eV": -0.209, "weight_kept_percent": 66, "on_the_dopant_percent": 0.4, "minority_spin_over_majority_eV": 0.004}, "free_electrons": {"with_the_dopant": {"fermi_level_above_the_conduction_edge_eV": 1.753, "fermi_level_above_the_valence_edge_eV": 4.477, "absorption_edge's_rise_eV": 1.807, "optical_mass_in_electron_masses": 0.637, "unscreened_plasma_energy_eV": 2.43}, "undoped_in_a_uniform_background": {"gap_change_eV": -0.052, "fermi_level_above_the_conduction_edge_eV": 1.813, "absorption_edge's_rise_eV": 1.764, "optical_mass_in_electron_masses": 0.621, "unscreened_plasma_energy_eV": 2.46}, "undoped_with_rigid_bands": {"fermi_level_above_the_conduction_edge_eV": 1.793, "absorption_edge's_rise_eV": 1.796, "optical_mass_in_electron_masses": 0.636, "optical_mass_by_axis": {"across c": 0.53}, "unscreened_plasma_energy_eV": 2.43, "states_at_the_fermi_level_per_eV_cm3": 3.1e+21}}, "band_at_the_fermi_surface": {"slope_over_the_undoped_band's": 1.0, "at_each_pair_of_k_points": [1.01, 0.99], "with_only_the_seven_nearest_put_down_to_the_array": 0.99, "with_the_array's_own_slowing": 0.96, "weight_kept_percent": 91, "on_the_dopant_percent": 4.2, "mostly_in_its_shell": "d", "on_the_replaced_atom_when_undoped_percent": 1.1}, "scattering_potential_for_electrons_eV_ang3": 29.0, "dopant's_own_levels": [{"shell": "d", "lies": "in the conduction band", "spin": "majority", "mean_eV": 3.69, "range_eV": [3.67, 3.7], "filled_percent": 100, "on_the_dopant_percent": 74}, {"shell": "d", "lies": "in the conduction band", "spin": "majority", "mean_eV": 4.78, "range_eV": [4.63, 4.84], "filled_percent": 1, "on_the_dopant_percent": 60}, {"shell": "d", "lies": "in the conduction band", "spin": "minority", "mean_eV": 5.88, "range_eV": [5.57, 6.22], "filled_percent": 0, "on_the_dopant_percent": 48}, {"shell": "d", "lies": "in the conduction band", "spin": "majority", "mean_eV": 6.17, "range_eV": [5.9, 6.36], "filled_percent": 0, "on_the_dopant_percent": 42}], "energies_looked_at_eV": [-1.1, 6.2]}, "LAK, a meta-GGA made for gaps and bonding": {"k_mesh": "3×3×3, through Γ", "spin": "It was started with a moment, and the array's moments are all parallel. An edge's level is the two spins' mean.", "outcome": "Each dopant gives 2 free electrons to the host's conduction band, or 2.7×10²¹ cm⁻³.", "moment_bohr_magnetons": {"cell": 1.07, "in_the_dopant's_sphere": 0.72, "in_its_neighbours'": 0.02}, "undoped_gap_eV": 1.981, "gap_change_eV": 0.144, "conduction_edge": {"shift_eV": -0.058, "weight_kept_percent": 99, "on_the_dopant_percent": 1.0, "minority_spin_over_majority_eV": 0.029}, "valence_edge": {"shift_eV": -0.202, "weight_kept_percent": 65, "on_the_dopant_percent": 0.3, "minority_spin_over_majority_eV": 0.003}, "free_electrons": {"with_the_dopant": {"fermi_level_above_the_conduction_edge_eV": 1.798, "fermi_level_above_the_valence_edge_eV": 3.923, "absorption_edge's_rise_eV": 1.943, "optical_mass_in_electron_masses": 0.624, "unscreened_plasma_energy_eV": 2.45}, "undoped_in_a_uniform_background": {"gap_change_eV": 0.043, "fermi_level_above_the_conduction_edge_eV": 1.854, "absorption_edge's_rise_eV": 1.899, "optical_mass_in_electron_masses": 0.618, "unscreened_plasma_energy_eV": 2.47}, "undoped_with_rigid_bands": {"fermi_level_above_the_conduction_edge_eV": 1.848, "absorption_edge's_rise_eV": 1.85, "optical_mass_in_electron_masses": 0.624, "optical_mass_by_axis": {"across c": 0.535}, "unscreened_plasma_energy_eV": 2.45, "states_at_the_fermi_level_per_eV_cm3": 3.1e+21}}, "band_at_the_fermi_surface": {"slope_over_the_undoped_band's": 1.0, "at_each_pair_of_k_points": [1.0, 1.0], "with_only_the_seven_nearest_put_down_to_the_array": 1.0, "with_the_array's_own_slowing": 0.98, "weight_kept_percent": 95, "on_the_dopant_percent": 1.9, "mostly_in_its_shell": "d", "on_the_replaced_atom_when_undoped_percent": 1.2}, "scattering_potential_for_electrons_eV_ang3": 20.0, "dopant's_own_levels": [{"shell": "d", "lies": "in the conduction band", "spin": "majority", "mean_eV": 3.4, "range_eV": [3.38, 3.42], "filled_percent": 100, "on_the_dopant_percent": 74}, {"shell": "d", "lies": "in the conduction band", "spin": "majority", "mean_eV": 4.6, "range_eV": [4.24, 4.95], "filled_percent": 0, "on_the_dopant_percent": 54}], "energies_looked_at_eV": [-1.2, 5.6]}}, "run_times": ["PBEsol relaxation of a doped cell in VASP, 14 runs (28 to 63 atoms): 106 to 1,637 s each on 8 vCPUs (AMD EPYC).", "r²SCAN relaxation of a doped cell in VASP, 11 runs (28 to 63 atoms): 359 to 6,917 s each on 32 vCPUs (AMD EPYC, Intel Xeon).", "r²SCAN relaxation of a doped cell in VASP (28 atoms): 881 s on 8 vCPUs (Intel Xeon).", "r²SCAN relaxation of a doped cell in VASP (28 atoms): 1,314 s on 16 vCPUs (Intel Xeon).", "r²SCAN bands of the doped cell in VASP (63 atoms): 1,506 s on 32 vCPUs (AMD EPYC).", "r²SCAN bands of the undoped cell in VASP (63 atoms): 1,120 s on 32 vCPUs (AMD EPYC).", "r²SCAN bands of the undoped cell with carriers in a uniform background in VASP (63 atoms): 1,056 s on 32 vCPUs (AMD EPYC).", "TASK bands of the doped cell in VASP (63 atoms): 1,953 s on 32 vCPUs (AMD EPYC).", "TASK bands of the undoped cell in VASP (63 atoms): 603 s on 32 vCPUs (AMD EPYC).", "TASK bands of the undoped cell with carriers in a uniform background in VASP (63 atoms): 918 s on 32 vCPUs (AMD EPYC).", "LAK bands of the doped cell in VASP (63 atoms): 2,148 s on 32 vCPUs (AMD EPYC).", "LAK bands of the undoped cell in VASP (63 atoms): 602 s on 32 vCPUs (AMD EPYC).", "LAK bands of the undoped cell with carriers in a uniform background in VASP (63 atoms): 880 s on 32 vCPUs (AMD EPYC).", "the doped cell's bands in VASP, with no result as it stopped with an error: 19,597 s on 32 vCPUs (Intel Xeon).", "HSE06 bands of the doped cell in VASP (63 atoms): 16,834 s on 32 vCPUs (AMD EPYC).", "HSE06 bands of the undoped cell in VASP (63 atoms): 8,267 s on 32 vCPUs (AMD EPYC).", "HSE06 bands of the undoped cell with carriers in a uniform background in VASP (63 atoms): 8,188 s on 32 vCPUs (Intel Xeon).", "r²SCAN stress of the doped cell in VASP (63 atoms): 2,041 s on 32 vCPUs (AMD EPYC).", "r²SCAN stress of the undoped cell in VASP (63 atoms): 613 s on 32 vCPUs (AMD EPYC)."]}